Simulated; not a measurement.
{"formula": "C5H5Br5", "space_group": "P2_1/c", "property": "relaxed structure and formation energy", "method": {"name": "r²SCAN+rVV10", "program": "dft", "known_error": "On molecular and organic crystals with hydrogen in our tests, none with a Hubbard U, it put 14 formation energies 0.1 eV per atom below their measured enthalpies, and made volumes 5% too small, on average. Its competing phases and elements may have used any of our builds. Put on one zero, their energies agreed within 0.13 meV per atom in nine of ten, but about one magnetic run in fifty ended in another state."}, "notes": ["A learned potential took the relaxation's first steps, and DFT finished it. No distortion of lower symmetry was looked for, except any that an order of spins or orbitals brings, so the crystal may be unstable against one.", "The hull is built from a list of measured and predicted phases of these elements, in the same method. Most of those were relaxed by a learned potential and then loosely by DFT, which in a few left the potential's cell as it was.", "The formation energy leaves out zero-point energy, which matters with so much hydrogen.", "The cohesive energy is relative to free atoms, and not to free molecules.", "An organic compound can lie far above the hull and still keep, since its bonds change only over high barriers.", "The groups are judged by their atoms' distances, and leave out bonds to metals.", "A label such as C1 counts that element's sites, in the structure's order.", "The formation energy is relative to graphite, H₂ molecules and solid Br₂.", "Our list of phases has no other structure of this formula, so none was compared.", "In a crystal of molecules, the gap in r²SCAN+rVV10 was typically 35 to 45% narrower than by G₀W₀ in our tests."], "structure": {"cell": {"a": 10.562, "b": 8.35, "c": 11.104, "beta": 100.86}, "sites": [["C", "4e", 0.181, 0.0238, 0.4449], ["C", "4e", 0.1848, 0.6436, 0.892], ["C", "4e", 0.2186, 0.6093, 0.7671], ["C", "4e", 0.302, 0.0439, 0.2836], ["C", "4e", 0.301, 0.1021, 0.4147], ["H", "4e", 0.0983, 0.7145, 0.8905], ["H", "4e", 0.0936, 0.0831, 0.3971], ["H", "4e", 0.2661, 0.1339, 0.2149], ["H", "4e", 0.2615, 0.7095, 0.7272], ["H", "4e", 0.3866, 0.0632, 0.4787], ["Br", "4e", 0.0555, 0.5699, 0.6493], ["Br", "4e", 0.1697, 0.0372, 0.6172], ["Br", "4e", 0.3008, 0.1662, 0.9318], ["Br", "4e", 0.3277, 0.7292, 0.4859], ["Br", "4e", 0.4776, 0.0001, 0.2591]], "relaxed_in": "r²SCAN+rVV10", "before_relaxation": {"source": "a measured one from the Crystallography Open Database", "space_group": "P2_1/c", "cell": {"a": 10.635, "b": 8.46, "c": 11.203, "beta": 100.8}, "sites": [["C", "4e", 0.1815, 0.0224, 0.4435], ["C", "4e", 0.1862, 0.6411, 0.8904], ["C", "4e", 0.2181, 0.6056, 0.7662], ["C", "4e", 0.2987, 0.0472, 0.2816], ["C", "4e", 0.3, 0.1021, 0.4146], ["H", "4e", 0.102, 0.6964, 0.883], ["H", "4e", 0.1048, 0.0778, 0.3966], ["H", "4e", 0.2578, 0.1296, 0.2229], ["H", "4e", 0.2666, 0.6948, 0.7377], ["H", "4e", 0.3776, 0.0586, 0.4689], ["Br", "4e", 0.0568, 0.566, 0.6515], ["Br", "4e", 0.1719, 0.0337, 0.6146], ["Br", "4e", 0.299, 0.1697, 0.9302], ["Br", "4e", 0.3258, 0.7311, 0.4812], ["Br", "4e", 0.4738, 0.0048, 0.258]]}}, "values": {"formation_energy_eV_per_atom": -0.049, "energy_above_hull_meV_per_atom": 127, "cohesive_energy_eV_per_atom": 3.89, "band_gap_eV": 3.86, "gap_is_direct": false, "least_direct_gap_eV": 3.9, "density_g_per_cm3": 3.21, "volume_Å3_per_atom": 16.03, "magnetic_order": "none", "covalent_groups_of_non_metals_per_formula_unit": {"C5H5Br5": 1}, "dimensions_of_bonding": 0, "is_polar": false, "nearest_neighbours_Å": {"C–H": 1.09, "C–Br": 1.94}, "neighbours": {"C1, C2, C3, C4 and C5": "1 H at 1.09 Å, 2 C at 1.52 to 1.54 Å (C–C–C 102 to 106°) and 1 Br at 1.94 to 1.98 Å", "H1, H2, H3, H4 and H5": "1 C at 1.09 Å", "Br1, Br2, Br3, Br4 and Br5": "1 C at 1.94 to 1.98 Å"}, "lowest_mixture_of_other_formulas": [{"formula": "HBr", "space_group": "Cmc2_1", "share_of_atoms": 0.667, "formation_energy_eV_per_atom": -0.264, "structure_is_from": "the Materials Project"}, {"formula": "C", "share_of_atoms": 0.333}], "energy_above_that_mixture_meV_per_atom": 127}, "measured": ["Measured at 150 K: a = 10.635 Å, b = 8.460 Å, c = 11.203 Å and β = 100.80° (Zeitschrift für Kristallographie - New Crystal Structures 220, 279, 2005; COD 8101775). The relaxed volume is 2.9% smaller. In the measured cell, the relaxed fractional coordinates put every atom but H within 0.06 Å of its measured place, and every H within 0.19 Å. A measured place of H is often rough, above all where it was found with X-rays, which hardly see H and put it too near the atom that it is bonded to.", "Measured: volume 16.50 Å³/atom (150 K, diffraction)."], "notes_on_the_results": {"notes": ["The strongest bonds, judged by their lengths, form separate C₅H₅Br₅ groups, and the shortest contact between those is H–H at 2.58 Å. Between atoms other than H it is Br–Br at 3.36 Å.", "The relaxed crystal is itself among the listed phases, and the Materials Project or the COD lists a sample in its space group.", "No moments survive from a start with parallel spins.", "The band gap is indirect, from a point near k = (0, 0.11, 0) to the zone-boundary point k = (0.5, 0.5, −0.5). The least direct gap lies at a point near k = (0, 0.17, 0). Here k is in the reciprocal axes of the conventional cell."]}, "run_times": {"relaxation_and_ground_state": ["The learned potential PET-MAD, first guess at the structure, which DFT may not use (60 atoms): 24 s on 4 vCPUs (AMD EPYC).", "r²SCAN+rVV10 single point (60 atoms, 12 k-points, spin-polarised): 13 s on 16 vCPUs (AMD EPYC).", "r²SCAN+rVV10 relaxation, 2 runs (60 atoms): 16 s (48 k-points, 2 steps) and 26 s (12 k-points, 8 steps) on 16 vCPUs (AMD EPYC).", "r²SCAN+rVV10 single point with band energies, 3 runs (60 atoms, 12 k-points): from 9 s (bands at 12 k-points) to 35 s (bands at 62 k-points) on 16 vCPUs, summing to 62 s.", "Together these used 33 vCPU-minutes."]}}